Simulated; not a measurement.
{"formula": "YFe5Al7", "space_group": "Imm2", "property": "magnetocrystalline anisotropy and orbital moments", "method": {"name": "r²SCAN with spin–orbit coupling, in the projected form, by second variation, summed by tetrahedra, without the spins' canting", "program": "dft", "known_error": "On 20 ferromagnetic metals in our tests, given their measured structures and orders, it had the measured easy direction for 16 and the anisotropy constant within a factor of two for 10, but another order can reverse its sign. r²SCAN has no unique form for spins that can tilt. On 60 random magnets with small cells, in the DFT code but with smearing, older PAW data and coarser k-meshes, the spin–orbit part in its multicollinear form, which we trust less, differed from the projected form's by a median of 21%, and had the other sign for 6."}, "notes": ["The anisotropy field is 2K/M, the magnetic hardness is √(K/μ₀M²), and the bound on the energy product is for a coercivity as large as that field.", "The anisotropy is for 0 K, and includes the dipolar energy. We haven't tested the orbital moments against measurements.", "An element's sites are numbered as they come in the structure.", "The remaining notes are on the crystal's structure and ground state.", "r²SCAN can give a metal moments that are too large, or that the real one lacks, and can choose the wrong order."], "values": {"anisotropy_constant_MJ_per_m3": 0.43, "anisotropy_energy_meV_per_magnetic_atom": 0.1, "easy_axis": "c", "hard_axis": "b", "direction_is_clear_of_the_k_point_error": true, "anisotropy_field_T": 1.7, "magnetic_hardness_parameter": 1.14, "bound_on_the_energy_product_kJ_per_m3": 83, "spin_magnetisation_T": 0.65, "orbital_moments_μB": {"spins along c": {"Y": -0.006, "Fe1": 0.061, "Fe2": 0.059, "Al1": -0.003, "Al2": -0.003, "Al3": -0.003, "Al5": 0.0}, "spins along a": {"Y": -0.014, "Fe1": 0.054, "Fe2": 0.058, "Al1": -0.003, "Al2": -0.002, "Al3": -0.002, "Al5": -0.003}}}, "measured": ["Measured on YFe5Al7 (I4/mmm): saturation moment per atom 0.446 μB (iron magnetization per formula unit)."], "structure": {"cell": {"a": 4.985, "b": 8.699, "c": 8.701}, "sites": [["Y", "2a", 0, 0, 0], ["Fe", "2b", 0, 0.5, 0.2682], ["Fe", "8e", 0.2501, 0.2498, 0.7553], ["Al", "2a", 0, 0, 0.3453], ["Al", "2a", 0, 0, 0.6646], ["Al", "2b", 0, 0.5, 0.7307], ["Al", "4d", 0, 0.2889, 0.5004], ["Al", "4d", 0, 0.3439, 0.0105]], "relaxed_in": "r²SCAN", "starting_structure": "a calculated one from the Materials Project"}, "ground_state": {"method": "r²SCAN", "program": "dft", "energy_above_hull_meV_per_atom": 0, "magnetic_order": "ferromagnetic"}, "notes_on_the_results": {"notes": ["Spin–orbit coupling is added to the collinear state by second variation. In r²SCAN the spin moments within atomic spheres are Y −0.12, Fe1 2.68, Fe2 2.21, Al1 −0.04, Al2 −0.04, Al3 −0.05, Al4 −0.06, Al5 −0.06 μB.", "The easiest direction is c. Spins along a cost 0.102 meV per magnetic atom more, and along b, the hardest, 0.140. The barrier between the first two is K = 0.43 MJ/m³, to within about 0.03 from the k-points and how they are summed.", "In meV per magnetic atom, the energy along a less that along c is made of +0.142 from spin–orbit coupling in second variation with smearing, +0.005 from removing the smearing and −0.045 from the dipolar fields between the atoms (without a sample's shape). Half the change in each element's spin–orbit energy is Y −0.002, Fe +0.143, Al −0.002. That splits what two elements cause together equally between them, and would add up to the first part if second order were exact.", "Orbital moments are means over a site's atoms, projected on orthogonalised (Löwdin) atomic orbitals, in second variation, and positive where parallel to the atom's spin.", "The dipolar part is summed over the spin density of the run without spin–orbit coupling. It leaves out each atom's field on itself, taking an atom to be all the points that lie nearest to it. With touching spheres as the atoms, it would be −0.044 meV per magnetic atom, in place of −0.045.", "In its projected form, r²SCAN sees the spin density only along the direction that is being tested, so a tilt of the spins away from that direction has no exchange field. Symmetry lets the spins cant when they lie along some of these directions. The projected form leaves out the energy of that canting, which can exceed the whole anisotropy, and reverse its sign.", "The finest k-mesh has 2,400 points. The directions' energies are summed on it by tetrahedra, which have no smearing but converge more slowly with the k-mesh. The density, the spin and orbital moments and the elements' shares have a Gaussian smearing of 0.1 eV. The PAW data and the cutoff, of 561 eV, are the defaults of the DFT code."]}, "run_times": {"this_property": ["r²SCAN single point (13 atoms, 300 k-points, spin-polarised): 2.2 min on 4 vCPUs (Intel Xeon).", "NumPy and SciPy, dipolar sum over the spin density: 20 s on 4 vCPUs (Intel Xeon).", "r²SCAN single point with force-theorem magnetic anisotropy, continued from the converged state (13 atoms, 300 k-points, 2,400-point k-mesh for the non-self-consistent bands, spin-polarised): 20 min on 4 vCPUs (Intel Xeon).", "Together these used 92 vCPU-minutes."]}}